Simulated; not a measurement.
{"formula": "ScZr2NiCu2Ga3", "space_group": "Amm2", "property": "Bader charges", "method": {"name": "r²SCAN, with Bader's analysis of the density", "program": "our DFT code", "known_error": "In our tests on over 100 crystals, our DFT code's and VASP's mean charges of an element differed by 0.01 e in the median, and by about 0.3 e at most, in perchlorates, where our DFT code's match a calculation with all the electrons."}, "notes": ["A Bader charge is not an oxidation state: in a salt it's usually smaller, and in an alloy it also counts how the atoms share the space.", "Our own script averages the atoms' charges, and gives any maximum of the density on a bond between two like atoms of a non-metal or metalloid to those atoms.", "Electrons between the atoms, as in an electride, count as an atom's unless the density has a maximum there."], "structure": {"cell": {"a": 3.864, "b": 11.283, "c": 6.582}, "sites": [["Sc", "2a", 0, 0, 0], ["Zr", "4d", 0, 0.2042, 0.3872], ["Ni", "2a", 0, 0, 0.5941], ["Cu", "4e", 0.5, 0.1663, 0.0931], ["Ga", "2b", 0.5, 0, 0.3474], ["Ga", "4e", 0.5, 0.1234, 0.7168]], "relaxed_in": "r²SCAN", "starting_structure": "a calculated one from the Open Quantum Materials Database"}, "values": {"mean_charges_e": {"Sc": 1.56, "Zr": 1.5, "Ni": -0.96, "Cu": -1.24, "Ga": -0.38}, "mean_basin_volumes_Å3": {"Sc": 11.1, "Zr": 14.8, "Ni": 15.4, "Cu": 18.2, "Ga": 17.0}}, "ground_state": {"method": "r²SCAN", "program": "our DFT code", "energy_above_hull_meV_per_atom": 23, "magnetic_order": "none"}, "run_times": {"this_property": ["Our DFT code, r²SCAN single point with Bader charges (9 atoms, 648 k-points): 75 s on 4 vCPUs (AMD EPYC)."]}}